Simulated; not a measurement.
{"formula": "CsSr2Br5", "space_group": "Immm", "property": "spin–orbit splittings at the band edges", "method": {"name": "r²SCAN with spin–orbit coupling", "program": "dft", "known_error": "In our tests on 11 semiconductors with no atom heavier than tellurium, r²SCAN's split-off energies were typically 5% under the measured ones (in Carrier and Wei, arXiv:cond-mat/0403409), while its gaps are usually too narrow, and its spin splittings have had only one test against measurement (Sakano et al., arXiv:1205.3005)."}, "notes": ["The bands, and so the gap, were made self-consistent with spin–orbit coupling, with no atom moved.", "The crystal has an inversion, which with time reversal keeps every level twofold, so no band's spins are split.", "Coordinates of k are in the reciprocal axes of the conventional cell.", "The remaining notes are on the crystal's structure and ground state.", "The gap of a halide in r²SCAN+rVV10 is typically 25 to 35% too narrow, by our tests."], "caution": "Some of these results are doubtful; see the notes after them.", "values": {"r²SCAN_gap_without_the_coupling_eV": 4.61, "r²SCAN_gap_with_the_coupling_eV": 4.52, "valence_top_at": "Γ", "conduction_bottom_at": "zone-boundary point k = (0, 0, 1)", "valence_spin_splitting_meV": 0, "valence_spin_splitting_coefficient_α_eV_Å": 0, "conduction_spin_splitting_meV": 0, "conduction_spin_splitting_coefficient_α_eV_Å": 0}, "structure": {"cell": {"a": 4.606, "b": 7.687, "c": 16.035}, "sites": [["Cs", "2a", 0, 0, 0], ["Sr", "4j", 0.5, 0, 0.3141], ["Br", "2d", 0.5, 0, 0.5], ["Br", "8l", 0, 0.2628, 0.3454]], "relaxed_in": "r²SCAN+rVV10", "starting_structure": "a calculated one from the Alexandria database"}, "ground_state": {"method": "r²SCAN+rVV10", "program": "dft", "energy_above_hull_meV_per_atom": 28, "magnetic_order": "none"}, "notes_on_the_results": {"notes": ["Without the coupling, the valence edge at Γ has three levels within 422 meV. With it, the second pair of levels there lies 231 meV lower than the first, and the third 547 meV lower. The closest fit to one threefold level has a split-off energy of 293 meV. That doesn't count as a value, since levels so far apart may be unrelated, and fit by chance.", "Without the coupling, the conduction edge isn't a threefold level that lies clear of the other bands, so it gets no split-off energy.", "The remaining notes are on the crystal's structure and ground state.", "The crystal lies 28 meV per atom above another structure of this formula, one built by analogy with a form of Sr₂InBr₅, in space group P2_1/c."]}, "run_times": {"this_property": ["r²SCAN single point, 2 runs (8 atoms): 5 s (45 k-points) and 8 s (135 k-points) on 4 vCPUs (AMD EPYC).", "r²SCAN single point with band energies, 2 runs (8 atoms, 45 k-points): 7 s (bands at 15 k-points) and 10 s (bands at 42 k-points) on 4 vCPUs (AMD EPYC).", "r²SCAN+SOC single point with band energies (8 atoms, 45 k-points, with a search for the band edges over many further k-points): 10 s on 16 vCPUs (AMD EPYC).", "Together these used 4.7 vCPU-minutes."]}}